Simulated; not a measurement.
{"formula": "Cd2FePuO6", "space_group": "R-3", "property": "Bader charges", "method": {"name": "r²SCAN+U (U = 2.5 eV on Fe and 1 eV on Pu), with Bader's analysis of the density", "program": "our DFT code", "known_error": "In our tests on over 100 crystals, our DFT code's and VASP's mean charges of an element differed by 0.01 e in the median, and by about 0.3 e at most, in perchlorates, where our DFT code's match a calculation with all the electrons."}, "notes": ["A Bader charge is not an oxidation state: in a salt it's usually smaller, and in an alloy it also counts how the atoms share the space.", "Our own script averages the atoms' charges, and gives any maximum of the density on a bond between two like atoms of a non-metal or metalloid to those atoms.", "The values leave out spin–orbit coupling.", "The remaining notes are on the crystal's structure and ground state.", "In our tests on oxides, the gap in r²SCAN with a U missed measured ones by 0.5 eV on average, and was about as often too wide as too narrow.", "r²SCAN+U can choose the wrong magnetic order, or give one to a crystal that really has none."], "caution": "The crystal's structure or ground state is in some doubt; see the notes after the results.", "values": {"mean_charges_e": {"Cd": 1.3, "Fe": 1.98, "Pu": 2.59, "O": -1.2}, "mean_basin_volumes_Å3": {"Cd": 15.0, "Fe": 7.5, "Pu": 14.4, "O": 12.6}}, "structure": {"cell": {"a": 5.533, "c": 14.455}, "sites": [["Cd", "6c", 0, 0, 0.2711], ["Fe", "3a", 0, 0, 0], ["Pu", "3b", 0, 0, 0.5], ["O", "18f", 0.0036, 0.3953, 0.7443]], "relaxed_in": "r²SCAN+U (U = 2.5 eV on Fe and 1 eV on Pu)", "starting_structure": "a calculated one from the Alexandria database"}, "ground_state": {"method": "r²SCAN+U", "program": "our DFT code", "energy_above_hull_meV_per_atom": 78, "magnetic_order": "ferromagnetic"}, "notes_on_the_results": {"notes": ["The remaining notes are on the crystal's structure and ground state.", "The ground state's moments on plutonium are the spins alone, without the orbital moments that spin–orbit coupling brings. The real moments on plutonium, and their order, may be quite different, or they may vanish."]}, "run_times": {"this_property": ["Our DFT code, r²SCAN+U single point with Bader charges (10 atoms, 320 k-points, spin-polarised): 44 s on 16 vCPUs (Intel Xeon)."]}}